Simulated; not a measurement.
{"formula": "LaRhO3", "space_group": "Cmcm", "property": "orbital make-up of the electronic states", "method": {"name": "r²SCAN, with Löwdin's projections of the states", "program": "our DFT code", "known_error": "In our tests on 61 crystals, our DFT code and VASP agreed within 0.05 eV on a centre and 1 point on a share nine times in ten, but another choice of orbitals often changes a share by 10 to 60% of itself, and typically moves a centre by 0.1 eV, or by 0.3 for an early metal's d and 0.7 for a metal's p."}, "notes": ["Our DFT code projects the states on free atoms' orbitals, made orthogonal by Löwdin's method, and our own script averages over energy, so counts and shares are approximate.", "A shell's centre is the mean energy of the middle 80% of its filled states, over all its element's atoms, and its marks are the means around their 10% and 90% points. Its count includes its share of the bonds, so a formally empty shell has one too.", "What a shell has below the lowest energy that is counted, as in the 2s bands of N, O and F, is left out, so its count can be short.", "Energies are from the valence-band top, and states are counted down to −12 eV. A shell may have gaps between its marks, so its centre is a mean and needn't be a level. Weight in a distant band can pull a mark far out, and the centre too.", "The shares of the highest filled and the lowest empty state are means over any states that are degenerate with them. Those within 0.3 eV can differ, since a flatter band nearby can outweigh that state.", "The rest of the states lies in shells that aren't named, such as most elements' outer s, or in no orbital, as between the atoms. Most metals' empty p shells aren't projected on, so their neighbours' counts and shares take in part of that weight.", "The d shell of La is wide enough to take in part of the neighbours' states, so its weight in the filled states can be too high.", "The f shell of La is empty in the free atom, so its count is mixed in from other states, and its weight in the filled states depends much on the projection."], "caution": "The crystal's structure or ground state is in some doubt; see the notes after the results.", "values": {"filled_shells": {"La 5d": {"electrons_per_atom": 1.2, "centre_eV": -4.56, "lower_mark_eV": -6.3, "upper_mark_eV": -2.2}, "La 4f": {"electrons_per_atom": 0.2, "centre_eV": -3.29, "lower_mark_eV": -5.6, "upper_mark_eV": -1.1}, "Rh 4d": {"electrons_per_atom": 7.3, "centre_eV": -2.99, "lower_mark_eV": -6.1, "upper_mark_eV": -0.7}, "O 2p": {"electrons_per_atom": 4.8, "centre_eV": -4.12, "lower_mark_eV": -6.1, "upper_mark_eV": -1.7}}, "shares_within_0.3_eV_of_the_valence_band_top_percent": {"Rh 4d": 59, "O 2p": 35, "La 5d": 2, "La 4f": 1, "the rest": 3}, "shares_within_0.3_eV_of_the_conduction_band_bottom_percent": {"Rh 4d": 59, "O 2p": 23, "La 5d": 6, "La 4f": 1, "the rest": 10}, "shares_of_the_highest_filled_state_percent": {"Rh 4d": 57, "O 2p": 37, "La 5d": 2, "La 4f": 1, "the rest": 3}, "shares_of_the_lowest_empty_state_percent": {"Rh 4d": 60, "O 2p": 21, "La 5d": 7, "La 4f": 1, "the rest": 11}}, "structure": {"cell": {"a": 3.313, "b": 9.733, "c": 7.65}, "sites": [["La", "4c", 0, 0.2475, 0.25], ["Rh", "4a", 0, 0, 0], ["O", "4c", 0, 0.9242, 0.25], ["O", "8f", 0, 0.3716, 0.5467]], "relaxed_in": "r²SCAN", "starting_structure": "a calculated one from the Alexandria database"}, "ground_state": {"method": "r²SCAN", "program": "our DFT code", "energy_above_hull_meV_per_atom": 65, "magnetic_order": "none"}, "notes_on_the_results": {"notes": ["The remaining notes are on the crystal's structure and ground state.", "The crystal lies 65 meV per atom above another structure of this formula, a measured one (COD 4511446) in space group Pnma.", "In our tests on compounds of Rh, Ir, Pd, Pt or Au with oxygen or a halogen, so narrow a gap in r²SCAN was typically 45 to 65% narrower than HSE06's, which may itself be too wide."]}, "run_times": {"this_property": ["Our DFT code, r²SCAN single point with density of states (10 atoms, 324 k-points, 2,592-point k-mesh for the density of states): 34 s on 16 vCPUs (Intel Xeon)."]}}